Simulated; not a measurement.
{"material": "amorphous Ti₀.₆Si₀.₄O₂ on InGaAs₂", "family": "amorphous insulators on silicon, germanium and other cubic channels", "design": {"channel": "InGaAs2", "host": "Ti", "guest": "Si", "share": 0.4, "nitrogen": 0}, "what": "band alignment of amorphous Ti₀.₆Si₀.₄O₂ and InGaAs₂(001), as the mean of 10 stacks", "method": "A stack is periodic, with two abrupt interfaces on InGaAs₂(001), and has no native oxide, interlayer, hydrogen or fixed charge. Both of the channel's faces end in Ga and In. The insulator has just enough extra anions to take the electrons of the faces' cut bonds. The channel is an unstrained, ordered cell of eight atoms, and not a random alloy. The insulator was melted and quenched between the faces by the learned potential PET-MAD, with every mass set to 25 u, under restraints that keep the channel whole, its back bonds free of anions, the anions apart and the film unpolarised. Then r²SCAN relaxed it for up to about eight steps at one k-point, with the channel's inner planes held, and lined up the two sides by the potentials at their atoms. The insulator's edges are medians over 6 cells of the glass alone, which PET-MAD quenched and r²SCAN relaxed. They are from PBE0 with 1/ε∞ of exact exchange, in one snapshot of PET-MAD's zero-point and 300 K vibrations. The channel's edges are HSE06's at r²SCAN's lattice, with the valence edge raised as spin–orbit coupling raises r²SCAN's. The code is our DFT code, but for the channel's lattice and spin–orbit shift and the glass's ε∞, which are VASP's. The optical permittivity is from r²SCAN in VASP.", "check_against_measurements": {"summary": "This method failed its check, against internal photoemission from one group on 12 channels and photoemission from seven groups on silicon. Between channels, a change in the insulator's conduction edge over the channel's valence edge was 0.68 eV off (root mean square), where 0.5 was allowed and predicting no change gives 0.70. A change of insulator was 0.69 eV off for electrons, against 0.64, and 0.87 for holes, against 0.92. Without silica, both were about twice as far off as predicting no change. Against internal photoemission, the conduction edges of insulators other than silica lay 0.5 eV too low on silicon, on average, and 0.5 eV too high on germanium. Barriers for holes were 0.7 eV too high on average, and Al₂O₃'s and HfO₂'s on silicon 0.9 to 2.3 eV too high. Nine of the alloy channels weren't compared, SiGe among them. The channel's gap, which the barrier for electrons subtracts, is unchecked, as are the density, the permittivity and the bonds.", "properties": {}}, "caveats": ["The potential feels no long-range field, and it sets where the ions near the interface end up, and so the interface's dipole. Melting eight pairs again in r²SCAN moved their mean barriers by up to 0.7 eV, and the standard errors leave that out.", "A stack has a gap if r²SCAN gives it over 0.3 eV at its one k-point. The others are averaged in, and the mean is unsound if they are the majority.", "By our own rule, a cell is partly crystallised if its cations' strongest Bragg peak is over half a perfect crystal's. Glassy ones have 0.15 to 0.4 of it, and some lie between.", "The hybrid's gaps of these glasses can miss those of real films by about 2 eV either way. Silica's is 9.9 eV against a measured 8.9 (Afanas'ev and Stesmans, 2000)."], "percent_of_stacks_with_a_gap": 100.0, "channel_gap_ev": 0.52, "values": {"electron_barrier_ev": 2.17, "hole_barrier_ev": 3.428, "insulator_gap_ev": 6.119, "density_g_cm3": 2.701, "optical_permittivity": 3.243}, "standard_errors_of_sampling": {"electron_barrier_ev": 0.106, "hole_barrier_ev": 0.113, "insulator_gap_ev": 0.179, "density_g_cm3": 0.052, "optical_permittivity": 0.07}, "standard_deviation_between_stacks_ev": 0.19, "with_the_glass_edges_from": {"r2scan": {"electron_barrier_ev": 1.123, "hole_barrier_ev": 2.056}, "hse06": {"electron_barrier_ev": 1.62, "hole_barrier_ev": 2.794}, "dielectric_dependent_pbe0_at_rest": {"electron_barrier_ev": 2.207, "hole_barrier_ev": 3.561}}, "partly_crystallised_but_counted_with_the_rest": {"stacks": "0 of 10", "cells_of_the_glass": "0 of 6"}, "definitions": "The barrier for holes is the channel's valence edge less the insulator's, and that for electrons is the insulator's conduction edge less the channel's. By our own rule, the glass's valence edge passes over one filled level for every 20 anions, which in oxides usually puts it 0.2 to 0.7 eV under the highest, and with nitrogen can put it further. Its conduction edge passes over up to as many empty levels that are spread over fewer than ten atoms.", "run_times": ["r²SCAN and HSE06 on the channel's crystal in our DFT code (8 atoms): 279 s on 16 vCPUs (AMD EPYC).", "melt, quench and vibrations of the glass with PET-MAD, 6 runs (105 atoms): 3,016 to 3,149 s each on 4 vCPUs (AMD EPYC).", "r²SCAN relaxation of the glass in our DFT code, 6 runs (105 atoms): 225 to 812 s each on 16 vCPUs (AMD EPYC, Intel Xeon).", "levels of the glass in our DFT code, once with HSE06 and twice with dielectric-dependent PBE0, 6 runs (105 atoms): 251 to 456 s each on 16 vCPUs (AMD EPYC, Intel Xeon).", "melt and quench of the insulator on the channel with PET-MAD, 10 runs (250 atoms): 1,207 to 1,949 s each on 16 vCPUs (AMD EPYC).", "r²SCAN relaxation of the stack in our DFT code, 10 runs (250 atoms): 204 to 811 s each on 16 vCPUs (AMD EPYC, Intel Xeon)."]}